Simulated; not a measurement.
{"formula": "ZrTiBr4", "space_group": "Cm", "property": "relaxed structure and formation energy", "method": {"name": "r²SCAN+U+rVV10 (U = 1.4 eV on Ti)", "program": "dft", "known_error": "On oxides and halides with a U in our tests, it missed measured formation enthalpies by 0.03 eV per atom and volumes by 2% on average. Its competing phases and elements may have used any of our builds. Put on one zero, their energies agreed within 0.13 meV per atom in nine of ten, but about one magnetic run in fifty ended in another state."}, "notes": ["A learned potential took the relaxation's first steps, and DFT finished it. No distortion of lower symmetry was looked for, except any that an order of spins or orbitals brings, so the crystal may be unstable against one.", "The hull is built from a list of measured and predicted phases of these elements, in the same method. Most of those were relaxed by a learned potential and then loosely by DFT, which in a few left the potential's cell as it was.", "The energies of the metals with a U, and of O₂, F₂ and Cl₂, each have a shift that is fitted to measured formation enthalpies.", "A label such as Br1 counts that element's sites, in the structure's order.", "Our list of phases has no other structure of this formula, so none was compared.", "Its gap is called direct or indirect in the zone of the magnetic cell, which is twice as large as the crystal's primitive cell and folds its bands.", "In our tests on five chlorides and bromides, the gap in r²SCAN with a U was up to 1.5 eV too narrow.", "r²SCAN+U+rVV10 can choose the wrong magnetic order, or give one to a crystal that really has none."], "caution": "Some of these results are doubtful; see the notes after them.", "structure": {"cell": {"a": 13.954, "b": 3.534, "c": 6.344, "beta": 101.8}, "sites": [["Zr", "2a", 0, 0, 0], ["Ti", "2a", 0.4925, 0, 0.603], ["Br", "2a", 0.1045, 0, 0.4298], ["Br", "2a", 0.3841, 0, 0.1723], ["Br", "2a", 0.6432, 0, 0.9446], ["Br", "2a", 0.8543, 0, 0.6495]], "relaxed_in": "r²SCAN+U+rVV10 (U = 1.4 eV on Ti)", "before_relaxation": {"source": "a calculated one from the Alexandria database", "space_group": "Cm", "cell": {"a": 15.294, "b": 3.472, "c": 6.391, "beta": 99.57}, "sites": [["Zr", "2a", 0, 0, 0], ["Ti", "2a", 0.4954, 0, 0.615], ["Br", "2a", 0.0932, 0, 0.4309], ["Br", "2a", 0.3944, 0, 0.1873], ["Br", "2a", 0.631, 0, 0.9302], ["Br", "2a", 0.8694, 0, 0.6583]]}}, "values": {"formation_energy_eV_per_atom": -1.402, "energy_above_hull_meV_per_atom": 88, "band_gap_eV": 0.79, "gap_is_direct": false, "least_direct_gap_eV": 0.81, "density_g_per_cm3": 4.97, "volume_Å3_per_atom": 25.52, "magnetic_order": "antiferromagnetic", "kind_of_order_is_decided_in_this_method": true, "net_moment_μB_per_formula_unit": 0.0, "dimensions_of_bonding": 2, "is_polar": true, "nearest_neighbours_Å": {"Ti–Br": 2.68, "Zr–Br": 2.69}, "neighbours": {"Zr": "6 Br at 2.69 to 2.82 Å, 2 Ti at 3.06 Å and 2 Zr at 3.53 Å [ZrBr₆ octahedron, angles 79 to 110°]", "Ti": "6 Br at 2.68 to 2.84 Å and 2 Zr at 3.06 Å [TiBr₆ octahedron, angles 81 to 112°]", "Br1": "2 Ti at 2.73 Å and 1 Zr at 2.82 Å", "Br2": "2 Zr at 2.77 Å and 1 Ti at 2.84 Å", "Br3": "1 Ti at 2.69 Å and 2 Zr at 2.74 Å", "Br4": "2 Ti at 2.68 Å and 1 Zr at 2.69 Å"}, "shortest_distances_of_other_pairs_Å": {"Ti–Ti": 3.53}, "lowest_mixture_of_other_formulas": [{"formula": "TiBr2", "space_group": "P-3m1", "share_of_atoms": 0.5, "formation_energy_eV_per_atom": -1.465, "structure_is_from": "the Materials Project"}, {"formula": "ZrBr2", "space_group": "R3m", "share_of_atoms": 0.5, "formation_energy_eV_per_atom": -1.515, "structure_is_from": "our own calculations"}], "energy_above_that_mixture_meV_per_atom": 88}, "notes_on_the_results": {"notes": ["Through its 6 Br, Zr shares edges with 2 Zr and 4 Ti. Through its 6 Br, Ti shares edges with 4 Zr and 2 Ti.", "The strongest bonds, judged by their lengths, form layers, and the shortest contact between those is Br–Br at 3.80 Å.", "The formation energy is relative to ω-Zr (not its usual form), Ti's fitted energy and solid Br₂.", "Occupations of the d shells' natural orbitals, out of 1 for each spin, with U = 1.4 eV on Ti: Ti, majority 0.84, 0.72, 0.56, 0.14, 0.13 and minority 0.14, 0.13, 0.11, 0.06, 0.05.", "The electrons with a U may settle in several states, and this is the lowest that a search found in this cell."]}, "run_times": {"relaxation_and_ground_state": ["The learned potential PET-MAD, first guess at the structure, which DFT may not use (6 atoms): 9 s on 4 vCPUs (AMD EPYC).", "r²SCAN+U+rVV10 single point, 14 runs (6 atoms): from 9 s (128 k-points, light settings) to 39 s (80 k-points, spin-polarised) on 4 vCPUs, summing to 4.2 min.", "r²SCAN+U+rVV10 single point, 15 runs (spin-polarised): from 7 s (12 atoms, 64 k-points, light settings) to 1.8 min (24 atoms, 60 k-points, light settings) on 16 vCPUs, summing to 6.0 min.", "r²SCAN+U+rVV10 search for the lowest filling of the orbitals, 3 runs (spin-polarised, light settings): from 6 s (6 atoms, 16 k-points) to 30 s (12 atoms, 8 k-points) on 4 vCPUs, summing to 58 s.", "r²SCAN+U+rVV10 single point (6 atoms, 80 k-points, spin-polarised): 31 s on 4 vCPUs (AMD EPYC).", "r²SCAN+U+rVV10 relaxation, 6 runs (spin-polarised): from 16 s (6 atoms, 135 k-points, 8 steps) to 74 s (12 atoms, 4×4×4 k-mesh, 8 steps) on 16 vCPUs, summing to 4.5 min.", "r²SCAN+U+rVV10 single point with band energies, 3 runs (12 atoms, 150 k-points, spin-polarised): from 37 s (bands at 30 k-points) to 59 s (bands at 69 k-points) on 16 vCPUs (Intel Xeon), summing to 2.4 min.", "Together these used 3.8 vCPU-hours."]}}